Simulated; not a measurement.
{"formula": "Ba2TiAs3", "space_group": "Cmcm", "property": "relaxed structure and formation energy", "method": {"name": "r²SCAN+rVV10", "program": "dft"}, "notes": ["A learned potential took the relaxation's first steps, and DFT finished it. No distortion of lower symmetry was looked for, except any that an order of spins or orbitals brings, so the crystal may be unstable against one.", "The hull is built from a list of measured and predicted phases of these elements, in the same method. Most of those were relaxed by a learned potential and then loosely by DFT, which in a few left the potential's cell as it was.", "In our tests the cohesive energies of 22 transition metals missed by 0.4 eV per atom on average, and a compound carries its elements' errors in proportion.", "The states at the Fermi level are averaged over about 0.1 eV.", "A label such as As1 counts that element's sites, in the structure's order.", "Our list of phases has no other structure of this formula, so none was compared."], "caution": "Some of these results are doubtful; see the notes after them.", "structure": {"cell": {"a": 12.637, "b": 9.186, "c": 5.845}, "sites": [["Ba", "8g", 0.1482, 0.1673, 0.25], ["Ti", "4c", 0, 0.5952, 0.25], ["As", "4c", 0, 0.8584, 0.25], ["As", "8e", 0.3491, 0, 0]], "relaxed_in": "r²SCAN+rVV10", "before_relaxation": {"source": "a calculated one from the Alexandria database", "space_group": "Cmcm", "cell": {"a": 12.875, "b": 9.255, "c": 5.877}, "sites": [["Ba", "8g", 0.1486, 0.1675, 0.25], ["Ti", "4c", 0, 0.5956, 0.25], ["As", "4c", 0, 0.8594, 0.25], ["As", "8e", 0.35, 0, 0]]}}, "values": {"formation_energy_eV_per_atom": -1.262, "energy_above_hull_meV_per_atom": 0, "cohesive_energy_eV_per_atom": 4.35, "band_gap_eV": 0.0, "states_at_fermi_level_per_eV_per_atom": 0.28, "unenhanced_sommerfeld_coefficient_mJ_per_K2_per_mol_of_atoms": 0.66, "density_g_per_cm3": 5.36, "volume_Å3_per_atom": 28.27, "magnetic_order": "antiferromagnetic", "kind_of_order_is_decided_in_this_method": false, "net_moment_μB_per_formula_unit": 0.0, "dimensions_of_bonding": 3, "is_polar": false, "nearest_neighbours_Å": {"Ti–As": 2.42, "Ba–As": 3.31}, "neighbours": {"Ba": "7 As at 3.31 to 3.48 Å", "Ti": "5 As (1 at 2.42 and 4 at 2.56 Å) and 2 Ti at 3.41 Å [distorted TiAs₅ square pyramid]", "As1": "1 Ti at 2.42 Å and 6 Ba (2 at 3.40 and 4 at 3.48 Å)", "As2": "2 Ti at 2.56 Å (84° apart), 2 As at 2.92 Å and 4 Ba (2 at 3.31 and 2 at 3.39 Å)"}, "shortest_distances_of_other_pairs_Å": {"Ba–Ba": 3.75}, "lowest_mixture_of_other_formulas": [{"formula": "Ba4TiAs4", "space_group": "P-43n", "share_of_atoms": 0.429, "formation_energy_eV_per_atom": -1.36, "structure_is_from": "the Materials Project"}, {"formula": "Ba3As4", "space_group": "Fdd2", "share_of_atoms": 0.333, "formation_energy_eV_per_atom": -1.213, "structure_is_by_analogy": true}, {"formula": "TiAs", "space_group": "P6_3/mmc", "share_of_atoms": 0.238, "formation_energy_eV_per_atom": -1.082, "structure_is_from": "the Materials Project"}], "energy_above_that_mixture_meV_per_atom": -17}, "notes_on_the_results": {"notes": ["Through its 7 As, Ba shares faces with 3 Ba, edges with 6 Ba and 4 Ti, and corners with 6 Ba and 3 Ti. Through its 5 As, Ti shares edges with 8 Ba and 2 Ti, and corners with 6 Ba.", "The formation energy is relative to bcc Ba, ω-Ti (lower in r²SCAN+rVV10 than its usual form) and grey As.", "The relaxed crystal is itself among the listed phases, one from Alexandria.", "The magnetic order is undecided, since the lowest states are too close to rank with confidence. Only some starts reach its moments, and DFT often gives such a metal moments that the real one lacks, so this one's may not be real.", "Its electrons could fill whole bands, but these overlap the next by at least 1.59 eV."], "on_the_method": {"known_error": "On compounds with a large volume per atom in our tests, it missed measured formation enthalpies by 0.06 eV per atom and volumes by 1.7% on average. Its competing phases and elements may have used any of our builds. Put on one zero, their energies agreed within 0.13 meV per atom in nine of ten, but about one magnetic run in fifty ended in another state."}}, "run_times": {"relaxation_and_ground_state": ["The learned potential PET-MAD, first guess at the structure, which DFT may not use (12 atoms): 12 s on 4 vCPUs (AMD EPYC).", "r²SCAN+rVV10 single point, 5 runs (12 atoms): from 10 s (96 k-points, light settings) to 23 s (32 k-points, spin-polarised) on 4 vCPUs (AMD EPYC), summing to 71 s.", "r²SCAN+rVV10 single point, 10 runs: from 8 s (12 atoms, 90 k-points, spin-polarised, light settings) to 51 s (24 atoms, 144 k-points, spin-polarised) on 16 vCPUs (AMD EPYC), summing to 3.0 min.", "r²SCAN+rVV10 relaxation, 3 runs: from 14 s (12 atoms, 120 k-points, 5 steps) to 80 s (24 atoms, 144 k-points, spin-polarised, 5 steps) on 16 vCPUs (AMD EPYC), summing to 2.5 min.", "r²SCAN+rVV10 single point with band energies (24 atoms, 144 k-points, bands at 87 k-points, spin-polarised): 84 s on 16 vCPUs (AMD EPYC).", "Together these used 1.9 vCPU-hours."]}}